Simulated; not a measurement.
{"material": "amorphous Si₅₇Mg₄₃ oxynitride with 56% N", "family": "silicate glasses and oxynitrides", "design": {"base": "Si", "second": "Mg", "second_percent": 43, "third": null, "third_percent": 0, "fourth": null, "fourth_percent": 0, "nitrogen": 56}, "nominal_atomic_percent": {"Mg": 19.31, "N": 30.85, "O": 24.24, "Si": 25.6}, "method": "The learned potential PET-MAD-S 1.6 cooled 6 melts of about 98 atoms (starting temperature 3600 to 4000 K) at 78 to 89 K/ps, with its pressure corrected to DFT's, to 45% of their starting temperature, and then to 300 K in a few ps. r²SCAN+rVV10 then relaxed each glass's atoms and volume at 0 K. Springs kept the hot anions from pairing. So fast a quench leaves more disorder than a real glass has, and the composition may really crystallise or unmix. VASP then calculated the cells in r²SCAN+rVV10 at one k-point, without spin. A cell counts as relaxed if no force is over 0.15 eV/Å. A learned potential proposes how the ions follow a strain or a field, and directions in which it slides are pinned. That can leave one cell's modulus a fifth too high. The moduli are Voigt's averages, an upper bound. Neighbours are counted within 1.32 times the cation's usual distance to its three nearest anions, and their means are over the cations. The mean bond length averages each kind of bond's median. The formation energy is from the elements' crystals and molecules, whose runs had their own cutoff and k-meshes, with no correction. The electrons' responses are plain r²SCAN's. The spectrum is of independent electrons on a finer mesh, with the empty bands raised by HSE06's shift. Tauc's line is fitted where α is 30,000 to 200,000 per cm, and no gap is given where it ends well below the cells' lowest transitions. The index is at 633 nm, from ε∞ in a finite field, with that spectrum's dispersion.", "check_against_measurements": {"summary": "Against measurements on dense films and bulk glasses of oxides and oxynitrides, this method's mean error, and its root-mean-square error in a change, were: density 1% low and 5% (45 cases); Young's modulus 18% low and 21% (29 cases); index 1% high and 3% (34 cases); dielectric constant κ 3% low and 37% (76 cases); Tauc gap 13% low and 23% (31 cases, and 1 with no value). Over amorphous materials of all sorts, they were 1% high and 2% for 50 bond lengths, and 1% high and 13% for 53 coordination numbers. No formation energy or thermal conductivity was compared.", "properties": {"density": {"bar": "met", "least_change_taken_as_resolved": "12%"}, "Young's modulus": {"bar": "missed, with an error in a change of 21% (23% among films), against a bar of 11% and 64% for predicting no change", "least_change_taken_as_resolved": "26%"}, "refractive index": {"bar": "missed, with an error in a change of 4.1% among films, against a bar of 3.5% and 19% for predicting no change", "least_change_taken_as_resolved": "7%"}, "dielectric constant κ": {"bar": "missed, with an error in a change of 37% (45% among films), against a bar of 15% and 90% for predicting no change", "least_change_taken_as_resolved": "45%"}, "Tauc gap": {"bar": "missed, with an error in a change of 23%, against a bar of 9% and 39% for predicting no change", "least_change_taken_as_resolved": "26%"}, "mean bond length": {"bar": "missed, with an error in a change of 2.7% among films, against a bar of 2% and 22% for predicting no change", "least_change_taken_as_resolved": "4%"}, "mean coordination number": {"bar": "missed, with an error in a change of 13% (15% among films), against a bar of 10% and 69% for predicting no change", "least_change_taken_as_resolved": "17%"}}}, "density_g_per_cm3": {"mean": 2.855, "standard_error": 0.023, "cells": 6}, "youngs_modulus_gpa": {"mean": 154.905, "standard_error": 5.133, "cells": 6}, "refractive_index": {"mean": 1.83, "standard_error": 0.009, "cells": 4}, "static_dielectric_constant": {"mean": 8.637, "standard_error": 0.297, "cells": 4}, "tauc_gap_ev": {"mean": 4.464, "standard_error": 0.134, "cells": 4}, "mean_coordination": {"mean": 4.268, "standard_error": 0.025, "cells": 6}, "mean_bond_length_angstrom": {"mean": 1.885, "standard_error": 0.005, "cells": 6}, "formation_energy_ev_per_atom": {"mean": -1.903, "standard_error": 0.009, "cells": 6}, "reuss_lower_bound_on_youngs_modulus_gpa": 147.522, "neighbours": {"Mg": {"N": {"number": 2.421, "median_distance_angstrom": 2.145}, "O": {"number": 2.219, "median_distance_angstrom": 2.038}}, "N": {"Mg": {"number": 1.516, "median_distance_angstrom": 2.145}, "Si": {"number": 2.209, "median_distance_angstrom": 1.723}}, "O": {"Mg": {"number": 1.769, "median_distance_angstrom": 2.038}, "Si": {"number": 1.399, "median_distance_angstrom": 1.658}}, "Si": {"N": {"number": 2.662, "median_distance_angstrom": 1.723}, "O": {"number": 1.325, "median_distance_angstrom": 1.658}}}, "spectrum": {"note": "Near and below the gap it includes the defect states that so fast a quench leaves.", "photon_energy_ev": [3.5, 4.0, 4.5, 5.0, 5.5, 6.0, 6.5, 7.0, 7.5], "epsilon_2": [0.0, 0.019, 0.044, 0.165, 0.336, 0.566, 0.983, 1.416, 1.852]}, "notes_on_the_results": {"remarks": ["HSE06's highest filled and lowest empty levels at Γ, which may be a defect's, lie 4.00, 3.73, 4.04, 3.74 eV apart in the cells. It puts the six levels on each side of the gap 0.90 eV further apart, on average, than r²SCAN does.", "Tauc's line is fitted to the cells' mean r²SCAN spectrum of independent electrons, raised by that much, where α is 30,000 to 200,000 cm⁻¹. α first reaches 10,000 cm⁻¹ at 4.80 eV and 100,000 cm⁻¹ at 6.20 eV.", "The cells' own indices are 1.828, 1.813, 1.855, 1.825, and those cells' mean density is 2.845 g/cm³."]}, "run_times": ["melt and quench on the learned potential PET-MAD-S 1.6 (with VASP's single points, to correct its pressure), 6 runs (96 to 102 atoms): 2,507 to 6,013 s each on 4 vCPUs (AMD EPYC, Intel Xeon).", "r²SCAN+rVV10 relaxation in VASP, 6 runs (96 to 102 atoms): 176 to 245 s each on 16 vCPUs (AMD EPYC, Intel Xeon).", "r²SCAN response to a field in VASP, 4 runs (98 to 102 atoms): 455 to 607 s each on 16 vCPUs (AMD EPYC, Intel Xeon).", "r²SCAN+rVV10 force constants in VASP, 4 runs (98 to 102 atoms): 355 to 743 s each on 16 vCPUs (AMD EPYC, Intel Xeon).", "r²SCAN+rVV10 elastic constants in VASP, 6 runs (96 to 102 atoms): 442 to 773 s each on 16 vCPUs (AMD EPYC, Intel Xeon).", "HSE06 levels in VASP, 4 runs (98 to 102 atoms): 70 to 137 s each on 16 vCPUs (AMD EPYC, Intel Xeon).", "r²SCAN optical spectrum in VASP, 4 runs (98 to 102 atoms): 234 to 332 s each on 16 vCPUs (AMD EPYC, Intel Xeon)."]}